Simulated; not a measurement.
{"formula": "Na3Mn2PuO6", "space_group": "C2/m", "property": "Bader charges", "method": {"name": "r²SCAN+U (U = 1.7 eV on Mn and 1 eV on Pu), with Bader's analysis of the density", "program": "our DFT code", "known_error": "In our tests on over 100 crystals, our DFT code's and VASP's mean charges of an element differed by 0.01 e in the median, and by about 0.3 e at most, in perchlorates, where our DFT code's match a calculation with all the electrons."}, "notes": ["A Bader charge is not an oxidation state: in a salt it's usually smaller, and in an alloy it also counts how the atoms share the space.", "Our own script averages the atoms' charges, and gives any maximum of the density on a bond between two like atoms of a non-metal or metalloid to those atoms.", "The values leave out spin–orbit coupling.", "The remaining notes are on the crystal's structure and ground state.", "In our tests on oxides, the gap in r²SCAN with a U missed measured ones by 0.5 eV on average, and was about as often too wide as too narrow.", "r²SCAN+U can choose the wrong magnetic order, or give one to a crystal that really has none."], "caution": "The crystal's structure or ground state is in some doubt; see the notes after the results.", "values": {"mean_charges_e": {"Na": 0.87, "Mn": 1.48, "Pu": 2.5, "O": -1.34}, "mean_basin_volumes_Å3": {"Na": 8.0, "Mn": 10.2, "Pu": 14.5, "O": 14.9}}, "structure": {"cell": {"a": 5.589, "b": 9.693, "c": 5.764, "beta": 108.66}, "sites": [["Na", "2a", 0, 0, 0], ["Na", "4g", 0, 0.3247, 0], ["Mn", "4h", 0, 0.1665, 0.5], ["Pu", "2d", 0, 0.5, 0.5], ["O", "4i", 0.2496, 0, 0.7155], ["O", "8j", 0.2335, 0.3384, 0.7161]], "relaxed_in": "r²SCAN+U (U = 1.7 eV on Mn and 1 eV on Pu)", "starting_structure": "a calculated one from the Alexandria database"}, "ground_state": {"method": "r²SCAN+U", "program": "our DFT code", "energy_above_hull_meV_per_atom": 52, "magnetic_order": "antiferromagnetic", "kind_of_order_is_decided_in_this_method": false}, "notes_on_the_results": {"notes": ["The remaining notes are on the crystal's structure and ground state.", "The ground state's moments on plutonium are the spins alone, without the orbital moments that spin–orbit coupling brings. The real moments on plutonium, and their order, may be quite different, or they may vanish.", "The magnetic order is undecided, since the lowest states are too close to rank with confidence."]}, "run_times": {"this_property": ["Our DFT code, r²SCAN+U single point with Bader charges (24 atoms, 147 k-points, spin-polarised): 23 s on 16 vCPUs (AMD EPYC)."]}}